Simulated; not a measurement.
{"formula": "Mo2(PO4)(P2O7)", "space_group": "C2", "property": "altermagnetism and spin splitting", "method": {"name": "r²SCAN+U (U = 2.7 eV on Mo)", "program": "dft", "known_error": "Its classing of a given order agreed with a second analysis for all 137 antiferromagnets in our tests, so it is as sure as the calculated order and structure."}, "notes": ["The remaining notes are on the crystal's structure and ground state.", "The gap in r²SCAN+U may be too narrow, but a U on Mo or W can also open a gap in a crystal that is really a metal.", "r²SCAN+U can choose the wrong magnetic order, or give one to a crystal that really has none."], "caution": "The crystal's structure or ground state is in some doubt; see the notes after the results.", "values": {"is_altermagnet": false, "largest_spin_moment_within_a_sphere_μB": 1.66, "best_other_order_less_best_altermagnet_meV_per_magnetic_atom": -7.8}, "structure": {"cell": {"a": 11.88, "b": 8.754, "c": 9.089, "beta": 113.79}, "sites": [["Mo", "4c", 0.1223, 0, 0.2877], ["Mo", "4c", 0.1283, 0.5206, 0.7887], ["P", "2a", 0, 0.7222, 0], ["P", "2b", 0, 0.8007, 0.5], ["P", "4c", 0.1077, 0.3246, 0.4596], ["P", "4c", 0.1085, 0.2012, 0.9653], ["O", "2a", 0, 0.2792, 0], ["O", "2b", 0, 0.2496, 0.5], ["O", "4c", 0.0498, 0.0934, 0.8242], ["O", "4c", 0.0498, 0.4322, 0.3206], ["O", "4c", 0.0757, 0.8259, 0.1448], ["O", "4c", 0.0804, 0.7106, 0.6449], ["O", "4c", 0.0866, 0.9056, 0.4543], ["O", "4c", 0.0904, 0.6268, 0.9619], ["O", "4c", 0.1765, 0.1928, 0.4256], ["O", "4c", 0.1824, 0.1082, 0.1214], ["O", "4c", 0.1845, 0.3253, 0.9399], ["O", "4c", 0.1911, 0.409, 0.6151]], "relaxed_in": "r²SCAN+U (U = 2.7 eV on Mo)", "starting_structure": "a calculated one from the Materials Project"}, "ground_state": {"method": "r²SCAN+U", "program": "dft", "energy_above_hull_meV_per_atom": 20, "magnetic_order": "antiferromagnetic"}, "notes_on_the_results": {"notes": ["In the calculated order, spins are opposed in all of the Mo1–Mo2 pairs at 3.31 Å. An element's sites are numbered as they come in the structure. The real crystal's pattern can be another.", "It isn't an altermagnet, since a translation takes one spin's atoms to the other's, which makes the two spins' bands the same at every k-point. Of the orders that were searched, the best altermagnet lies 7.8 meV per Mo higher. That compares the best order of each sort on the structure and k-points of the search's rougher runs, and so leaves out what each gains by relaxing.", "The remaining notes are on the crystal's structure and ground state.", "A U works against bonds between atoms of Mo or W, and favours moments in their place. In this crystal, atoms of Mo or W have moments, and their polyhedra share edges or faces. Not all such neighbours really bond. But if these do, their moments, their couplings and the gap may be false, and a form with shorter bonds may be more stable. An oxide may also seem much more stable than it is: of 36 with such moments, the U lowered the energy above the hull in 28, and by over 100 meV per atom in 11."]}}